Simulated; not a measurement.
{"formula": "Mn8O13F3", "space_group": "Pm", "property": "altermagnetism and spin splitting", "method": {"name": "r²SCAN+U (U = 1.7 eV on Mn)", "program": "dft", "known_error": "Its classing of a given order agreed with a second analysis for all 137 antiferromagnets in our tests, so it is as sure as the calculated order and structure."}, "notes": ["The remaining notes are on the crystal's structure and ground state.", "In our tests on oxides, the gap in r²SCAN with a U missed measured ones by 0.5 eV on average, and was about as often too wide as too narrow.", "r²SCAN+U can choose the wrong magnetic order, or give one to a crystal that really has none."], "structure": {"cell": {"a": 4.548, "b": 5.838, "c": 9.088, "beta": 94.36}, "sites": [["Mn", "1a", 0, 0, 0], ["Mn", "1a", 0.0295, 0, 0.4867], ["Mn", "1b", 0.0285, 0.5, 0.9859], ["Mn", "1b", 0.0377, 0.5, 0.4824], ["Mn", "2c", 0.4981, 0.2413, 0.2482], ["Mn", "2c", 0.5665, 0.2512, 0.7209], ["O", "1a", 0.329, 0, 0.3418], ["O", "1a", 0.6787, 0, 0.1548], ["O", "1a", 0.742, 0, 0.631], ["O", "1b", 0.3249, 0.5, 0.3424], ["O", "1b", 0.7415, 0.5, 0.6324], ["O", "2c", 0.2048, 0.2506, 0.0948], ["O", "2c", 0.2291, 0.2512, 0.5843], ["O", "2c", 0.8333, 0.2505, 0.3893], ["O", "2c", 0.8396, 0.2491, 0.8835], ["F", "1a", 0.3685, 0, 0.8198], ["F", "1b", 0.3604, 0.5, 0.8261], ["F", "1b", 0.6824, 0.5, 0.1497]], "relaxed_in": "r²SCAN+U (U = 1.7 eV on Mn)", "starting_structure": "a calculated one from the Materials Project"}, "values": {"is_altermagnet": false, "largest_spin_moment_within_a_sphere_μB": 3.3}, "ground_state": {"method": "r²SCAN+U", "program": "dft", "energy_above_hull_meV_per_atom": 32, "magnetic_order": "antiferromagnetic"}, "notes_on_the_results": {"notes": ["In the calculated order, spins are parallel out to 2.90 Å, and opposed in all of the Mn1–Mn3 pairs at 2.92 Å and in none of the Mn6–Mn6 pairs at 2.93 Å. An element's sites are numbered as they come in the structure. The real crystal's pattern can be another.", "It isn't an altermagnet, since a translation takes one spin's atoms to the other's, which makes the two spins' bands the same at every k-point. None of the orders that were searched is one."]}}